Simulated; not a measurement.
{"formula": "ZrIn5", "space_group": "P4/mmm", "property": "electric field gradients and quadrupole couplings", "method": {"name": "r²SCAN", "program": "dft", "known_error": "In our tests on 74 crystals, 83 quadrupole couplings of various elements lay typically 10% from the measured ones, and within 25% four times in five, though small ones can be far off."}, "notes": ["The gradients are for atoms at rest. Vzz is the tensor's principal value of largest size. A coupling is the size of eQVzz/h, for the isotope's tabulated quadrupole moment Q (Stone, IAEA, INDC(NDS)-0833, 2021). A site's number counts its element's sites in the structure's order.", "Spin–orbit coupling is left out, which can move the gradients at and beside In. In our tests it moved some heavy elements' by next to nothing, and Bi's in Bi₂Se₃ by over half."], "caution": "Some of these results are doubtful; see the notes after them.", "values": {"sites": {"Zr": {"Vzz_1e21_V_per_m2": 5.8, "asymmetry": 0.0, "isotope": "91Zr", "quadrupole_coupling_size_MHz": 24.7, "highest_NQR_line_MHz": 7.41}, "In1": {"Vzz_1e21_V_per_m2": 10.8, "asymmetry": 0.0, "Vzz_axis": "along c", "isotope": "115In", "quadrupole_coupling_size_MHz": 201, "highest_NQR_line_MHz": 33.5}, "In2": {"Vzz_1e21_V_per_m2": 4.01, "asymmetry": 0.0, "Vzz_axis": "along c", "isotope": "115In", "quadrupole_coupling_size_MHz": 74.8, "highest_NQR_line_MHz": 12.5}, "In3": {"Vzz_1e21_V_per_m2": -0.42, "asymmetry": 0.0, "Vzz_axis": "along c", "isotope": "115In", "quadrupole_coupling_size_MHz": 7.91, "highest_NQR_line_MHz": 1.32}}}, "structure": {"cell": {"a": 3.182, "c": 14.799}, "sites": [["Zr", "1a", 0, 0, 0], ["In", "1d", 0.5, 0.5, 0.5], ["In", "2g", 0, 0, 0.3163], ["In", "2h", 0.5, 0.5, 0.1465]], "relaxed_in": "r²SCAN", "starting_structure": "a calculated one from the Alexandria database"}, "ground_state": {"method": "r²SCAN", "program": "dft", "energy_above_hull_meV_per_atom": 154, "magnetic_order": "none"}, "notes_on_the_results": {"notes": ["At In3, a coarser mesh of k-points changes the gradient by 8%.", "By Löwdin's projections, In1's p orbital along the axis of Vzz holds 0.45 electrons, and the two across it 0.59 each on average; In2's p orbital along the axis of Vzz holds 0.51 electrons, and the two across it 0.58 each on average; In3's p orbital along the axis of Vzz holds 0.70 electrons, and the two across it 0.68 each on average. These counts move charge from anions to cations, so they compare only between sites with like neighbours, and to about 0.03 electron. In our tests an imbalance of under 0.2 electron followed the gradient poorly.", "At Zr, a coarser mesh of k-points may change the gradient by up to a quarter, or by 0.04 × 10²¹ V/m² where it is small."]}, "run_times": {"this_property": ["r²SCAN single point with electric field gradients (6 atoms, 2,592 k-points): 5 s on 16 vCPUs (AMD EPYC).", "r²SCAN single point with electric field gradients (6 atoms, 1,176 k-points): 19 s on 4 vCPUs (Intel Xeon).", "r²SCAN single point (6 atoms, 576 k-points): 21 s on 4 vCPUs (Intel Xeon).", "Together these used 4.0 vCPU-minutes."]}}